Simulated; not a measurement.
{"material": "Na(110) on PtSi(011) (MnP structure)", "family": "metal films on silicides and a germanide", "design": {"metal": "Na(110)", "substrate": "PtSi(011)"}, "interface": "Na(110) on PtSi(011) (MnP structure)", "metal_structure": "bcc", "model": "A clean film on a clean face, at 0 K. It is strained to a common cell with at least six of its atoms to a layer, and never to a smaller one or a multiple of that, even where the two lattices match, so it usually meets the face at many different sites. The work of adhesion is the work to part them, or twice the metal's surface energy if that is less. The contact angle follows from it by the Young–Dupré equation.", "method": "r²SCAN+rVV10 with PAW at 450 eV, in the DFT code. The learned potential PET-MAD searched for the face's reconstruction and the film's placing, and DFT relaxed the lowest that it found, with the ceramic's lower half held and the film's outer layers rigid. There is no dipole correction. Each material's crystal and surface energy, and an insulator's band edges, were calculated once beforehand, and aren't among this design's timed runs.", "check_against_measurements": {"summary": "No measurement of wetting was found for these crystals, so the values are unchecked. On insulating oxides and halides, the same method's changes were 0.73 J/m² off, against 0.84 for predicting none.", "properties": {}}, "caution": "Some of these results are doubtful; see the notes after them.", "work_of_adhesion_J_per_m2": 0.53, "work_to_part_J_per_m2": 1.59, "work_to_part_before_sides_relax_J_per_m2": 1.77, "work_to_part_by_PET_MAD_J_per_m2": 1.34, "given_back_as_sides_relax_J_per_m2": {"film": 0.15, "ceramic": 0.03}, "contact_angle_degrees": 0, "metal_surface_energy_J_per_m2": 0.26, "ceramic_surface_energy_mean_of_both_faces_J_per_m2": 1.5, "first_layer_above_highest_ceramic_atom_angstrom": 1.67, "first_layer_to_nearest_ceramic_atom": {"Na–Si": {"least_angstrom": 2.88, "mean_angstrom": 2.97, "film_atoms": 9, "film_atoms_near_the_least": 9, "near_means_within_angstrom": 0.35}, "Na–Pt": {"least_angstrom": 2.87, "mean_angstrom": 3.12, "film_atoms": 9, "film_atoms_near_the_least": 6, "near_means_within_angstrom": 0.35}}, "in_the_top_angstrom_of_a_cell_of_the_bare_face": "2 Si and 2 Pt", "area_angstrom2": 116.6, "film_principal_strains": [0.0478, -0.0127], "angle_as_laid_between_film_shortest_in_plane_bond_and_face_shortest_repeat_degrees": 11.7, "k_mesh": [4, 2, 1], "crystals": ["PtSi is indexed in Pnma, with a = 5.602 Å, b = 3.598 Å, c = 5.934 Å, as DFT relaxed it. It started from the Crystallography Open Database's entry 2106969, which PET-MAD relaxed first."], "structure_relaxed_by_PET_MAD": {"cell_angstrom": [[0.0, 6.94, 0.0], [-16.807, 0.0, 0.0], [0.0, 0.0, 29.933]], "elements": ["Si", "Si", "Si", "Si", "Si", "Si", "Pt", "Pt", "Pt", "Pt", "Pt", "Pt", "Pt", "Pt", "Pt", "Pt", "Pt", "Pt", "Si", "Si", "Si", "Si", "Si", "Si", "Si", "Si", "Si", "Si", "Si", "Si", "Pt", "Pt", "Pt", "Pt", "Pt", "Pt", "Pt", "Pt", "Pt", "Pt", "Pt", "Pt", "Si", "Si", "Si", "Si", "Si", "Si", "Si", "Si", "Si", "Si", "Si", "Si", "Pt", "Pt", "Pt", "Pt", "Pt", "Pt", "Pt", "Pt", "Pt", "Pt", "Pt", "Pt", "Si", "Si", "Si", "Si", "Si", "Si", "Na", "Na", "Na", "Na", "Na", "Na", "Na", "Na", "Na", "Na", "Na", "Na", "Na", "Na", "Na", "Na", "Na", "Na", "Na", "Na", "Na", "Na", "Na", "Na", "Na", "Na", "Na", "Na", "Na", "Na", "Na", "Na", "Na", "Na", "Na", "Na"], "positions_angstrom": [[-9.383, 2.981, 5.501], [-3.781, 2.981, 5.501], [-14.986, 2.981, 5.501], [-10.222, 6.449, 5.5], [-4.62, 6.449, 5.5], [-15.825, 6.449, 5.5], [-8.416, 5.042, 6.463], [-2.814, 5.042, 6.463], [-14.018, 5.042, 6.463], [-11.189, 1.569, 6.464], [-5.586, 1.569, 6.464], [-16.791, 1.569, 6.464], [-5.563, 4.416, 6.581], [-16.767, 4.416, 6.581], [-11.165, 4.416, 6.581], [-8.44, 0.948, 6.579], [-2.838, 0.948, 6.579], [-14.042, 0.948, 6.579], [-7.392, 2.991, 7.358], [-1.79, 2.991, 7.358], [-12.995, 2.991, 7.358], [-6.612, 6.46, 7.358], [-1.009, 6.46, 7.358], [-12.214, 6.46, 7.358], [-9.465, 4.65, 8.529], [-3.863, 4.65, 8.529], [-15.067, 4.65, 8.529], [-10.143, 1.18, 8.53], [-4.541, 1.18, 8.53], [-15.745, 1.18, 8.53], [-8.436, 6.689, 9.333], [-2.833, 6.689, 9.333], [-14.038, 6.689, 9.333], [-11.172, 3.218, 9.333], [-5.57, 3.218, 9.333], [-16.774, 3.218, 9.333], [-5.628, 6.133, 9.612], [-0.028, 6.124, 9.624], [-11.235, 6.124, 9.627], [-8.373, 2.653, 9.628], [-2.775, 2.662, 9.614], [-13.979, 2.666, 9.624], [-7.367, 4.699, 10.456], [-1.76, 4.696, 10.499], [-12.95, 4.696, 10.514], [-6.653, 1.223, 10.508], [-1.038, 1.229, 10.468], [-12.249, 1.229, 10.469], [-9.397, 6.377, 11.657], [-3.808, 6.354, 11.647], [-15.008, 6.354, 11.647], [-10.203, 2.909, 11.652], [-4.599, 2.88, 11.646], [-15.802, 2.906, 11.653], [-8.37, 1.483, 12.469], [-2.765, 1.47, 12.34], [-13.969, 1.472, 12.379], [-11.229, 4.952, 12.478], [-5.645, 4.935, 12.331], [-0.048, 4.942, 12.419], [-5.6, 0.843, 12.627], [-0.007, 0.849, 12.594], [-11.201, 0.865, 12.582], [-8.395, 4.337, 12.582], [-2.811, 4.315, 12.624], [-13.999, 4.336, 12.641], [-7.397, 6.376, 13.544], [-1.852, 6.434, 13.543], [-13.002, 6.457, 13.576], [-6.554, 2.962, 13.542], [-1.006, 2.916, 13.533], [-12.21, 2.899, 13.553], [-4.891, 5.105, 15.099], [-3.365, 1.65, 15.176], [-1.534, 4.686, 15.821], [-9.58, 3.018, 14.944], [-6.782, 1.163, 15.797], [-12.738, 4.583, 15.817], [-10.0, 6.493, 14.973], [-15.246, 2.477, 14.902], [-15.616, 6.124, 14.88], [-3.963, 6.545, 18.503], [-2.215, 3.359, 18.78], [-0.208, 0.453, 18.268], [-7.698, 5.614, 18.232], [-5.717, 2.76, 18.592], [-11.213, 4.932, 18.752], [-9.456, 1.786, 18.548], [-15.232, 4.195, 18.47], [-13.078, 1.022, 17.628], [-4.924, 4.602, 21.457], [-3.056, 1.517, 21.457], [-1.189, 5.373, 21.457], [-8.658, 3.831, 21.457], [-6.791, 0.746, 21.457], [-12.393, 3.06, 21.457], [-10.526, 6.915, 21.457], [-16.128, 2.288, 21.457], [-14.261, 6.144, 21.457], [-3.99, 6.53, 24.433], [-2.123, 3.445, 24.433], [-0.255, 0.361, 24.433], [-7.725, 5.758, 24.433], [-5.857, 2.674, 24.433], [-11.46, 4.987, 24.433], [-9.592, 1.903, 24.433], [-15.194, 4.216, 24.433], [-13.327, 1.132, 24.433]]}, "structure_relaxed_by_DFT": {"cell_angstrom": [[0.0, 6.94, 0.0], [-16.807, 0.0, 0.0], [0.0, 0.0, 29.933]], "elements": ["Si", "Si", "Si", "Si", "Si", "Si", "Pt", "Pt", "Pt", "Pt", "Pt", "Pt", "Pt", "Pt", "Pt", "Pt", "Pt", "Pt", "Si", "Si", "Si", "Si", "Si", "Si", "Si", "Si", "Si", "Si", "Si", "Si", "Pt", "Pt", "Pt", "Pt", "Pt", "Pt", "Pt", "Pt", "Pt", "Pt", "Pt", "Pt", "Si", "Si", "Si", "Si", "Si", "Si", "Si", "Si", "Si", "Si", "Si", "Si", "Pt", "Pt", "Pt", "Pt", "Pt", "Pt", "Pt", "Pt", "Pt", "Pt", "Pt", "Pt", "Si", "Si", "Si", "Si", "Si", "Si", "Na", "Na", "Na", "Na", "Na", "Na", "Na", "Na", "Na", "Na", "Na", "Na", "Na", "Na", "Na", "Na", "Na", "Na", "Na", "Na", "Na", "Na", "Na", "Na", "Na", "Na", "Na", "Na", "Na", "Na", "Na", "Na", "Na", "Na", "Na", "Na"], "positions_angstrom": [[-9.383, 2.981, 5.501], [-3.781, 2.981, 5.501], [-14.986, 2.981, 5.501], [-10.222, 6.449, 5.5], [-4.62, 6.449, 5.5], [-15.825, 6.449, 5.5], [-8.416, 5.042, 6.463], [-2.814, 5.042, 6.463], [-14.018, 5.042, 6.463], [-11.189, 1.569, 6.464], [-5.586, 1.569, 6.464], [-16.791, 1.569, 6.464], [-5.563, 4.416, 6.581], [-16.767, 4.416, 6.581], [-11.165, 4.416, 6.581], [-8.44, 0.948, 6.579], [-2.838, 0.948, 6.579], [-14.042, 0.948, 6.579], [-7.392, 2.991, 7.358], [-1.79, 2.991, 7.358], [-12.995, 2.991, 7.358], [-6.612, 6.46, 7.358], [-1.009, 6.46, 7.358], [-12.214, 6.46, 7.358], [-9.465, 4.65, 8.529], [-3.863, 4.65, 8.529], [-15.067, 4.65, 8.529], [-10.143, 1.18, 8.53], [-4.541, 1.18, 8.53], [-15.745, 1.18, 8.53], [-8.436, 6.689, 9.333], [-2.833, 6.689, 9.333], [-14.038, 6.689, 9.333], [-11.172, 3.218, 9.333], [-5.57, 3.218, 9.333], [-16.774, 3.218, 9.333], [-5.63, 6.139, 9.603], [-0.029, 6.128, 9.614], [-11.234, 6.13, 9.62], [-8.374, 2.658, 9.619], [-2.774, 2.668, 9.6], [-13.979, 2.67, 9.617], [-7.359, 4.697, 10.447], [-1.752, 4.694, 10.484], [-12.946, 4.694, 10.5], [-6.661, 1.222, 10.493], [-1.046, 1.227, 10.449], [-12.257, 1.227, 10.456], [-9.39, 6.399, 11.641], [-3.797, 6.367, 11.634], [-14.997, 6.367, 11.633], [-10.214, 2.93, 11.636], [-4.618, 2.892, 11.635], [-15.818, 2.921, 11.635], [-8.377, 1.512, 12.422], [-2.771, 1.49, 12.319], [-13.984, 1.49, 12.364], [-11.228, 4.98, 12.417], [-5.641, 4.955, 12.319], [-0.043, 4.967, 12.389], [-5.604, 0.86, 12.598], [-0.005, 0.876, 12.567], [-11.205, 0.895, 12.566], [-8.397, 4.361, 12.568], [-2.814, 4.334, 12.593], [-14.006, 4.352, 12.615], [-7.385, 6.397, 13.538], [-1.838, 6.45, 13.536], [-12.982, 6.468, 13.567], [-6.572, 2.977, 13.541], [-1.028, 2.931, 13.515], [-12.235, 2.921, 13.543], [-4.867, 5.139, 15.074], [-3.437, 1.698, 15.129], [-1.522, 4.686, 15.817], [-9.615, 2.933, 14.889], [-6.791, 1.182, 15.803], [-12.766, 4.602, 15.82], [-9.995, 6.407, 14.923], [-15.274, 2.538, 14.868], [-15.614, 6.183, 14.828], [-3.943, 6.53, 18.473], [-2.151, 3.338, 18.758], [-0.173, 0.441, 18.239], [-7.718, 5.567, 18.125], [-5.662, 2.766, 18.57], [-11.237, 4.959, 18.746], [-9.462, 1.798, 18.519], [-15.231, 4.157, 18.479], [-13.041, 1.059, 17.574], [-4.92, 4.602, 21.435], [-3.053, 1.517, 21.435], [-1.186, 5.373, 21.435], [-8.655, 3.831, 21.435], [-6.788, 0.746, 21.435], [-12.39, 3.06, 21.435], [-10.522, 6.915, 21.435], [-16.125, 2.288, 21.435], [-14.257, 6.144, 21.435], [-3.986, 6.53, 24.411], [-2.119, 3.445, 24.411], [-0.252, 0.361, 24.411], [-7.721, 5.758, 24.411], [-5.854, 2.674, 24.411], [-11.456, 4.987, 24.411], [-9.589, 1.903, 24.411], [-15.191, 4.216, 24.411], [-13.324, 1.132, 24.411]]}, "work_of_adhesion_is_capped": "The calculated work to part is larger than the metal's own work of cohesion, so the work of adhesion is the latter. The work to part is the interface's, and a margin of under about 0.1 J/m² doesn't settle which would break first.", "notes_on_the_results": {"warnings": ["The first layer's atoms have moved sideways against one another by 1.0 Å in rms, so that layer has turned or rearranged under the rest of the film, and the results are for that structure. In PET-MAD this placing takes 1.34 J/m² to part, against a median of 1.32 for all 16."]}, "run_times": ["search of a film's placings with PET-MAD (108 atoms): 104 s on 16 vCPUs (AMD EPYC).", "r²SCAN+rVV10 relaxation of a slab, 5 runs (36 to 108 atoms): 50 to 361 s each on 16 vCPUs (AMD EPYC, Intel Xeon)."]}